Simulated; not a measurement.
{"series": "A molecule breaks one of a surface atom's bonds (the etchant: F₂; the proton's relay: none; the surface: Si(100)-(2×1), with one F on each dimer atom; the site: 1; the atom's end groups at first: F; the atom's replaced neighbours: 3 Ge; the kind of bond: one to the solid; the earlier steps' gas: F₂)", "what_changes": "the number of earlier steps on that atom, and where an atom has unlike bonds the one that breaks", "about": "These values are gathered from the members' own records, and the series may have further members that aren't given here. A pair of members is compared in the methods that have both. The methods disagree on it if two put it in opposite orders, each by more than any stated margin, and it's otherwise too close to tell if one is within that margin. Signs are counted likewise. A percentage is null where the mean size is within the margin. Agreement between methods doesn't show that they're right.", "quantities": [{"quantity": "the reaction energy, in eV", "methods_and_checks": ["Plane-wave PAW DFT on slabs in the DFT code, with no zero-point terms. A learned potential proposed the structures, r²SCAN+rVV10 converged them, and any other method is a single point on those. Where 17 saddles from the same search were set against experiments, mostly for small molecules on silicon and metals, r²SCAN+rVV10's energy from the gas was off by 0.38 eV on average (70% of their mean size), and too low in 16. Against seven measured activation energies of eliminations from silanes, halodisilanes and germanes in the gas, r²SCAN+rVV10 with zero-point terms was off by 0.18 eV on average (8%), and missed our mark on the changes between like reactions (0.28 eV off, or about 100% of their mean size). On those molecules ωB97M-V (7%) and CCSD(T) (5%) met our marks. The highest step of one atom's removal didn't predict the measured activation energies of eight whole etches of Si and SiO₂, and missed our mark. Three of those, all by halogens or their atoms, had a stage for which no path to a stable product was found, and the other five were off by 0.8 eV on average (about 80%). RPBE has no dispersion term, so can put a state that dispersion binds, as it does a large adsorbed molecule, far too high. The methods' agreement is therefore also counted without it."], "members": [{"member": "0, (*Ge)₂(*GeF)SiF, bond to *GeF (a dimer bond)", "note": "Its own record lists a doubt. A search for the etchant's first reaction there has a record of its own.", "r²SCAN+rVV10": -7.68, "HSE06-D3(BJ)": -7.37, "rev-vdW-DF2": -7.17, "RPBE": -6.45, "ωB97M-V": -7.75}, {"member": "1, (*Ge)₂SiF₂, bond to *Ge (a back bond)", "note": "Its own record lists a doubt. A search for the etchant's first reaction there has a record of its own. It's to the lowest product found. The first search's product gives -7.04 eV in r²SCAN+rVV10. In the lowest product one of the etchant's atoms bridges two others.", "r²SCAN+rVV10": -7.23, "HSE06-D3(BJ)": -6.89, "rev-vdW-DF2": -6.81, "RPBE": -6.15, "ωB97M-V": -7.28}, {"member": "2, (*Ge)SiF₃, bond to *Ge (a back bond)", "note": "Its own record lists a doubt. A search for the etchant's first reaction there has a record of its own. Earlier steps left its group in a pit, and the value includes the relief of any strain there.", "r²SCAN+rVV10": -6.82, "HSE06-D3(BJ)": -6.67, "rev-vdW-DF2": -6.6, "RPBE": -7.04, "ωB97M-V": -6.8}], "agreement": {"margin": 0.03, "all methods but RPBE": {"on_each_member's_sign": {"agree": 3, "disagree": 0}, "on_each_pair's_order": {"agree": 3, "disagree": 0}}, "all methods": {"on_each_member's_sign": {"agree": 3, "disagree": 0}, "on_each_pair's_order": {"agree": 1, "disagree": 2}}, "HSE06-D3(BJ) against r²SCAN+rVV10": {"on_each_member's_sign": {"agree": 3, "disagree": 0}, "on_each_pair's_order": {"agree": 3, "disagree": 0}, "mean_difference": 0.267, "mean_absolute_difference_as_percent_of_the_mean_size": 3.7, "mean_absolute_difference_in_changes_between_members_as_percent_of_their_mean_size": 22.1}, "rev-vdW-DF2 against r²SCAN+rVV10": {"on_each_member's_sign": {"agree": 3, "disagree": 0}, "on_each_pair's_order": {"agree": 3, "disagree": 0}, "mean_difference": 0.383, "mean_absolute_difference_as_percent_of_the_mean_size": 5.3, "mean_absolute_difference_in_changes_between_members_as_percent_of_their_mean_size": 33.7}, "ωB97M-V against r²SCAN+rVV10": {"on_each_member's_sign": {"agree": 3, "disagree": 0}, "on_each_pair's_order": {"agree": 3, "disagree": 0}, "mean_difference": -0.0333, "mean_absolute_difference_as_percent_of_the_mean_size": 0.6, "mean_absolute_difference_in_changes_between_members_as_percent_of_their_mean_size": 10.5}, "RPBE against r²SCAN+rVV10": {"on_each_member's_sign": {"agree": 3, "disagree": 0}, "on_each_pair's_order": {"agree": 1, "disagree": 2}, "mean_difference": 0.697, "mean_absolute_difference_as_percent_of_the_mean_size": 11.6, "mean_absolute_difference_in_changes_between_members_as_percent_of_their_mean_size": 168.6}}}]}